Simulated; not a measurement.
{"formula": "Ni2IrS4", "space_group": "Imma", "property": "electric field gradients and quadrupole couplings", "method": {"name": "r²SCAN", "program": "our DFT code", "known_error": "These runs use our DFT code's usual PAW data, as the ground state did."}, "notes": ["The gradients are for atoms at rest. Vzz is the tensor's principal value of largest size. A coupling is the size of eQVzz/h, for the isotope's tabulated quadrupole moment Q (Stone, IAEA, INDC(NDS)-0833, 2021). A site's number counts its element's sites in the structure's order.", "Spin–orbit coupling is left out, which can move the gradients at and beside Ir. In our tests it moved some heavy elements' by next to nothing, and Bi's in Bi₂Se₃ by over half.", "The gradients are those of the magnetic state, whose order, uneven filling of the orbitals or slight distortion can give a site a gradient or an asymmetry that the structure's symmetry forbids. Where it makes a site's atoms differ, the largest is given. An NQR line leaves out the hyperfine field of that order, which would split it.", "The remaining notes are on the crystal's structure and ground state.", "Without a U, r²SCAN can turn an insulating sulfide or selenide with moments into a metal, as r²SCAN did GaV₄S₈ in our tests, though most such metals had no gap in HSE06 either.", "r²SCAN can give a metal moments that are too large, or that the real one lacks, and can choose the wrong order."], "caution": "Some of these results are doubtful; see the notes after them.", "values": {"sites": {"Ni1": {"Vzz_1e21_V_per_m2": -2.29, "asymmetry": 0.55, "isotope": "61Ni", "quadrupole_coupling_size_MHz": 8.96, "highest_NQR_line_MHz": 4.7}, "Ni2": {"Vzz_1e21_V_per_m2": 3.1, "asymmetry": 0.99, "isotope": "61Ni", "quadrupole_coupling_size_MHz": 12.1, "highest_NQR_line_MHz": 6.99}, "Ir": {"Vzz_1e21_V_per_m2": -10.9, "asymmetry": 0.09, "Vzz_axis": "at 46° to its shortest bond (to S)", "isotope": "191Ir", "quadrupole_coupling_size_MHz": 214, "highest_NQR_line_MHz": 107}, "S1": {"Vzz_1e21_V_per_m2": -1.02, "asymmetry": 0.79, "isotope": "33S", "quadrupole_coupling_size_MHz": 1.72, "highest_NQR_line_MHz": 0.945}, "S2": {"Vzz_1e21_V_per_m2": 1.15, "asymmetry": 0.55, "isotope": "33S", "quadrupole_coupling_size_MHz": 1.93, "highest_NQR_line_MHz": 1.02}}}, "structure": {"cell": {"a": 6.707, "b": 6.888, "c": 9.571}, "sites": [["Ni", "4c", 0.25, 0.25, 0.25], ["Ni", "4e", 0, 0.25, 0.6282], ["Ir", "4a", 0, 0, 0], ["S", "8h", 0, 0.0157, 0.2461], ["S", "8i", 0.2378, 0.25, 0.0093]], "relaxed_in": "r²SCAN", "starting_structure": "a calculated one from the Alexandria database"}, "ground_state": {"method": "r²SCAN", "program": "our DFT code", "energy_above_hull_meV_per_atom": 6, "magnetic_order": "ferrimagnetic", "kind_of_order_is_decided_in_this_method": false}, "notes_on_the_results": {"notes": ["Among the atoms of Ir, Vzz lies along 2 different directions.", "By Löwdin's projections in our DFT code, Ir's d orbitals hold 7.81 electrons, and dxy + dx²−y² − (dxz + dyz)/2 − dz² is −0.09, with z along the axis of Vzz. These counts move charge from anions to cations, so they compare only between sites with like neighbours, and to about 0.03 electron. A positive imbalance makes Vzz more positive, but uneven p orbitals, which aren't counted, often outweigh it.", "The gradient at Ir is less sure than the known error says.", "The gradient at Ni1 and Ni2 is less sure than the known error says. In our repeats of gradients over 0.3 × 10²¹ V/m² that passed our other checks, our DFT code's and VASP's sizes differed by over a quarter at 17 of 48 sites of Ni, against 4% of the sites of most other elements.", "At Ni1, Ni2, S1 and S2, a coarser mesh of k-points may change the gradient by up to a quarter, or by 0.04 × 10²¹ V/m² where it is small.", "Where the asymmetry is near 1, Vzz's sign and axis say little.", "The remaining notes are on the crystal's structure and ground state.", "The magnetic order is undecided, since the lowest states are too close to rank with confidence."]}, "run_times": {"this_property": ["Our DFT code, r²SCAN single point with electric field gradients (14 atoms, 10×10×10 k-mesh, spin-polarised): 2.0 min on 16 vCPUs (Intel Xeon).", "Our DFT code, r²SCAN single point with electric field gradients on a coarser k-mesh as a check (14 atoms, 400 k-points, spin-polarised): 2.9 min on 4 vCPUs (Intel Xeon).", "Our DFT code, r²SCAN single point (14 atoms, 8×8×8 k-mesh, spin-polarised): 89 s on 16 vCPUs (AMD EPYC).", "Together these used 67 vCPU-minutes."]}}